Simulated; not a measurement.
{"formula": "Bi2O2(SeO3)", "space_group": "Aem2", "property": "point defect", "of": {"defect": "Zr on Bi's site", "site": ["Bi", "8d", 0.1113, 0.0851, 0.4653]}, "method": {"name": "r²SCAN+rVV10 supercell at one k-point, searched from several starting structures in PBEsol, corrected for its size, and set against HSE06's band edges", "program": "VASP 6.6.1, with our DFT code for the band edges and the permittivity, and pydefect 0.10.1 for the correction", "known_error": "Twenty donors' levels were 0.15 eV from measured ones on average, but the seven deeper than 0.1 eV were 0.4 off and the worst 1.4; formation energies were 0.5 eV off for Schottky and Frenkel pairs, nearly all in halides, and a like calculation of neutral oxygen vacancies was 0.8 eV off."}, "notes": ["Where Zr has a partly filled d or f shell, its levels are less sure, since r²SCAN misplaces such a shell.", "Places off the site weren't searched at a charge of +1, and so small an ion may lie lower at one. Only the nearest neighbours are listed, so longer bonds may be left out. In such a compound of Bi, HSE06's gap may be too wide as well as too narrow, and the levels' depths err with it. The edges' error also passes into the formation energies of charged states, and of those with a shallow or localised carrier.", "The remaining notes are on the crystal's structure and ground state.", "Without spin–orbit coupling, a wide gap in r²SCAN+rVV10 of an oxide of Bi is typically within about 10% of the measured edge of absorption.", "With spin–orbit coupling a gap in r²SCAN+rVV10 is usually too narrow, so it needn't be nearer the real one than the gap without."], "caution": "Some of these results are doubtful; see the notes after them.", "values": {"host_band_gap_eV": 4.06, "stable_charges": [1, 0], "further_charges_may_be_stable": true, "transition_levels": [{"charges": "+1/0", "above_valence_band_eV": null, "below_conduction_band_eV": null}], "formation_energy_with_fermi_level_at_valence_band_top_eV": {"+1": -1.27, "0": null, "-1": 5.75}, "formation_energy_with_fermi_level_in_mid_gap_eV": 0.76, "growth_for_these_energies": {"favours_the_defect": "most", "chemical_potentials_from_elements_at_0_K_eV": {"Zr": -8.7, "Bi": -1.65}, "in_equilibrium_with": ["elemental Se", "solid Bi₂(SeO₃)₃ from the Materials Project", "solid ZrO₂ from the Materials Project"]}, "unpaired_electrons": {"+1": 0, "0": 1}}, "structure": {"cell": {"a": 11.324, "b": 16.244, "c": 5.475}, "sites": [["Bi", "4c", 0.1193, 0.25, 0], ["Bi", "4c", 0.379, 0.25, 0.4682], ["Bi", "8d", 0.1113, 0.0851, 0.4653], ["Se", "8d", 0.3599, 0.0852, 0.9533], ["O", "4a", 0, 0, 0.2499], ["O", "4c", 0.2045, 0.25, 0.3635], ["O", "8d", 0.0109, 0.1625, 0.1958], ["O", "8d", 0.2301, 0.0548, 0.0796], ["O", "8d", 0.3029, 0.1565, 0.7525], ["O", "8d", 0.4221, 0.1452, 0.1732]], "relaxed_in": "r²SCAN+rVV10", "starting_structure": "a measured one from the Crystallography Open Database"}, "ground_state": {"method": "r²SCAN+rVV10", "program": "our DFT code", "energy_above_hull_meV_per_atom": 0, "magnetic_order": "none"}, "notes_on_the_results": {"notes": ["Charges from +1 to −1 were calculated, in a supercell of 96 atoms whose images lie 11.3 Å apart. There, at one mean-value k-point, away from Γ, VASP relaxed eleven defect structures with PBEsol, and then, with r²SCAN+rVV10, the best at each charge that the defect held. A relaxation stops, often at its first step in the second functional, once it is predicted to gain under 4 meV more in the first or 8 meV in the second, and that gain is counted. One that runs out of steps may have up to 50 meV left. The size correction (after Kumagai and Oba) uses a static permittivity taken as 14 to 117 by axis. In our DFT code's perturbation theory with r²SCAN a polar vibration is too near zero in frequency to fix the permittivity, and that vibration is taken as real and very soft. Of three sites it is on the one that is lowest at a charge of +1, by 0.01 and 0.30 eV in PBEsol. Its other charges were started only there, and on another site its levels may differ.", "Aligned by the mean electrostatic potential, HSE06's valence-band top lies 0.46 eV below r²SCAN+rVV10's, and its conduction-band bottom 0.30 eV above r²SCAN+rVV10's, whose gap is 3.30 eV with the supercell's settings. These values leave out spin–orbit coupling, which narrows the ground state's gap by 0.34 eV. Unless it is said below, a deep level stays put while those edges move, so its depth changes by that edge's shift.", "It isn't known whether the defect can turn negative.", "At a charge of +1, it has 7 O at 2.05 to 2.38 Å, where Bi had 5 O at 2.21 to 2.55 Å, and 2 O atoms have moved 0.7 to 0.8 Å towards the defect's site. At a charge of 0 the defect has the localised electron. 43% of its orbital is on one Se, with 42% in all on three O nearby. The Se's 3 bonds to O, of 1.69 to 1.77 Å, change by between −0.01 and +0.85 Å. The Se moves 0.47 Å relative to those neighbours. A bond breaks between one O and one Se, which part from 1.77 to 2.62 Å.", "At a charge of −1 it or the atoms near it can rearrange, but the best such structure that was found misses being stable by 0.41 eV where it comes nearest: it has 7 O at 2.04 to 2.41 Å, where Bi had 5 O at 2.21 to 2.55 Å, and 2 O atoms have moved 0.8 to 0.9 Å towards the defect's site.", "The following capture's numbers are only for information, and aren't settled, since the energy of one of its two charges isn't. At a charge of 0 the defect can capture a hole from the valence-band top, which frees 2.55 eV. The atoms then move, by 7.6 amu^½ Å in mass-weighted distance, and give 1.91 eV to phonons, so the emission peaks at 0.64 eV. Of that relaxation, 0.30 eV is the correction for the cell's size, mostly for the ions' polarisation beyond it. The motion and its forces are only those within the cell. By the forces that set off that motion, the phonons' mean energy is 29 meV, and so the Huang–Rhys factor is 65. That makes the band 0.56 eV wide at half its height in the cold, and 0.78 eV at 300 K. The two states' parabolas cross 0.05 eV up, which is the classical barrier to capture without light. Any error in HSE06's gap passes into these energies.", "At a charge of 0 the electron is loosely trapped. In our tests such ones came out up to 1.1 eV deeper than in HSE06, so that charge's energy and levels aren't settled.", "These numbers aren't settled, and are only for information. With the Fermi level at the valence-band top, the formation energy came out at 1.28 eV at a charge of 0. A localised carrier's energy is from an orbital of the distorted cell without it, and moves with its band edge from r²SCAN to HSE06. Counted from the valence-band top, the runs put the level (+1/0) at 2.55 eV.", "O₂ is taken as no richer than at 1000 K and 1 bar, and all else is at 0 K. With the Fermi level less than 1.27 eV above the valence-band top its energy is below zero, so it would form until it had pushed the Fermi level back.", "The remaining notes are on the crystal's structure and ground state.", "The ground state's band edges weren't searched for again with spin–orbit coupling, so its gap with that may be too wide."]}, "run_times": {"this_property": ["Our DFT code, r²SCAN single point, 2 runs (32 atoms): 33 s (24 k-points) and 1.7 min (96 k-points) on 4 vCPUs (Intel Xeon 6975P-C).", "Our DFT code, r²SCAN single point with band energies, 4 runs (32 atoms): from 38 s (24 k-points, bands at 15 k-points) to 1.9 min (24 k-points, bands at 50 k-points) on 4 vCPUs, summing to 4.9 min.", "Our DFT code, HSE06 single point with band energies (32 atoms, 12 k-points, bands at 3 k-points): 2.4 min on 16 vCPUs (AMD EPYC).", "Our DFT code, r²SCAN DFPT Γ-point phonons, permittivity and Born charges with their ground state (32 atoms, 24 k-points, further k-points of its own for the field's response): 2.2 min on 16 vCPUs (AMD EPYC).", "Our DFT code, r²SCAN DFPT Γ-point phonons with their ground state (32 atoms, 80 k-points): 7.8 min on 16 vCPUs (Intel Xeon).", "pydefect, finite-size charge corrections, 15 runs: 2 to 4 s each on 4 vCPUs (AMD EPYC), summing to 44 s.", "Its runs, timed or not, include those on the perfect crystal, and any on an element, but not those behind its hull of competing phases."]}}